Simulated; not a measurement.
{"material": "amorphous SiO₂/largely crystalline HfO₂ with an oxide layer of 75% Ca and 25% Sn", "family": "dipole layers between amorphous silica and largely crystalline hafnia", "design": {"dopant": "Sn", "codopant": "Ca", "share": 75}, "added_cations_1e14_per_cm2": {"Ca": 5.44, "Sn": 1.81}, "method": "Learned potentials made this structure. NEP89 quenched the two films, and PET-MAD relaxed them, and then, with every mass set to 25 u, melted the middle of the stack at 5000 K, held it at 3200 K for 4.5 ps, cooled it to 1400 K in 9 ps and then to 100 K, and relaxed it. r²SCAN at 500 eV (PAW, Γ point, dipole correction) then relaxed it for up to 12 steps, towards 0.12 eV/Å. Atoms tagged 0 stayed where the potentials put them, and those tagged 2 moved as one body. The undoped stacks' and crystalline oxides' values were calculated beforehand in the DFT code, with the same PAW files. A threshold shift is the vacuum step of a blank, which is the same stack with a layer of HfO₂, less this stack's.", "check_against_measurements": "This method missed its check: for six elements, differences between mean shifts were 0.32 V off, where 0.25 was allowed and predicting no change gives 0.44. That supports a large change's direction, and not its size. The other quantities are unchecked. No measured shift was compared for Ca. No measured shift was compared for Sn.", "limits": "There is no silicon channel, gate metal or fixed charge, and the layer was put at the interface by hand. The potentials have no explicit long-range electrostatics. PET-MAD's energies favour large dipoles more than r²SCAN's do, so it probably exaggerates differences between layers. The slab's free faces can set its gap. The melt's height is fixed by an assumed volume for each oxide, which the added thickness mostly repeats.", "note": "This is one small glass. Its step scatters from glass to glass by 0.6 to 1.2 V, depending on the layer, so only the mean of many is a prediction. A state's shares are as the DFT code divides it among the atoms, and another division would give other shares.", "zero_of_the_shifts": "The blank only adds HfO₂ to HfO₂, which should shift nothing, yet its vacuum step lies 0.26 ± 0.05 V from that of the stack with no layer, for an unknown cause. So the zero of these shifts is unsure by about that much, and those from the blank were mostly more negative than the measured ones.", "threshold_shift_of_all_cells_V": {"mean": -0.666, "standard_error": 0.08, "cells": 123, "mean_from_the_stack_with_no_layer": -0.394}, "r2SCAN": {"vacuum_step_hafnia_less_silica_eV": -1.794, "slab_gap_eV": 3.646, "highest_filled_state_shares": {"O": 0.94, "Si": 0.05, "Hf": 0.0, "Ca": 0.01, "Sn": 0.0}, "lowest_empty_state_shares": {"O": 0.55, "Si": 0.02, "Hf": 0.18, "Ca": 0.03, "Sn": 0.22}, "threshold_shift_V": -0.592, "largest_force_left_eV_per_angstrom": 0.107, "dopants": {"Ca": {"effective_coordination_number": 4.28, "oxygen_bond_angstrom": 2.298, "share_of_its_oxygens_on_Si": 0.62, "share_of_its_oxygens_on_Hf": 0.38}, "Sn": {"effective_coordination_number": 5.62, "oxygen_bond_angstrom": 2.079, "share_of_its_oxygens_on_Si": 0.3, "share_of_its_oxygens_on_Hf": 0.7}}, "Si_O_Si_bridges": 43, "oxygens_on_one_Si": 10, "O_O_bonds": 0}, "structure_from_the_learned_potentials": {"cell_angstrom": [10.5, 10.5, 29.0], "elements": "O Si Si Si O O O Si O O O Si Si O Si O Si Si Si O Si O O Si O O O Si Si O O O O O Si O O Si O O Si O O O O Si O O Si O O O O Si O Si O O O Si Si O O Si O O O O O O O O Hf O O Hf O O O O Hf O O Hf Hf O Hf O O O Hf O Hf O O O O O Hf O Hf O O O Hf O O Hf O O Hf Hf O O Hf O O O O Hf Hf O O O O Hf O Hf O O Hf O O O Hf O O O Hf O Hf O O Hf O O O Ca Sn Ca O Ca Sn O Ca O Ca O O O O Ca", "tags": "111000111110010001101110010110011100010110000011001010110000011100100001212122111212211222111112212121112212111121222211221111222212112222221121111111111111111111", "positions_angstrom": [[3.896, 9.776, 11.633], [4.657, 4.013, 11.454], [6.332, 7.423, 9.214], [1.159, 3.825, 6.045], [6.919, 7.622, 6.061], [6.469, 1.469, 6.282], [10.199, 4.328, 10.025], [9.324, 1.578, 11.533], [10.139, 0.473, 12.525], [7.794, 9.399, 10.733], [5.202, 8.28, 9.963], [8.874, 3.632, 6.371], [10.361, 4.846, 8.546], [1.178, 5.717, 12.998], [3.841, 4.795, 5.849], [1.033, 4.197, 7.632], [7.846, 0.888, 6.96], [7.263, 0.327, 10.073], [4.508, 9.73, 10.114], [4.77, 3.497, 5.45], [7.721, 7.965, 11.464], [9.93, 1.116, 10.065], [3.186, 3.291, 14.482], [8.081, 8.376, 6.945], [1.217, 0.791, 8.282], [9.596, 2.985, 12.178], [1.856, 8.238, 7.463], [2.754, 6.045, 13.139], [0.458, 0.024, 9.449], [8.982, 2.022, 6.664], [10.392, 9.069, 8.915], [8.102, 5.688, 14.076], [9.052, 7.178, 12.03], [7.026, 7.998, 12.957], [2.26, 1.358, 7.179], [3.602, 4.779, 7.448], [3.718, 9.927, 8.673], [8.372, 7.19, 13.607], [2.317, 4.683, 5.257], [7.744, 1.371, 11.227], [3.423, 2.129, 13.379], [7.567, 8.204, 8.504], [1.594, 2.268, 6.031], [10.159, 4.002, 5.419], [4.715, 6.122, 5.527], [6.066, 3.047, 6.333], [3.52, 4.961, 12.18], [5.657, 0.363, 10.05], [0.318, 7.854, 7.938], [0.245, 6.421, 8.712], [1.466, 10.3, 10.706], [8.157, 9.908, 6.404], [1.782, 9.688, 13.229], [4.162, 3.597, 8.391], [1.965, 1.776, 12.562], [3.3, 9.002, 12.988], [7.372, 3.883, 5.809], [3.384, 2.216, 7.992], [7.768, 0.681, 8.545], [3.17, 9.232, 7.296], [5.41, 7.195, 6.537], [3.973, 3.896, 9.943], [7.134, 6.783, 10.467], [1.259, 0.329, 12.22], [5.585, 6.609, 8.052], [2.811, 0.039, 6.403], [3.12, 7.496, 12.449], [9.612, 7.793, 6.818], [8.996, 4.578, 7.693], [4.389, 8.449, 6.605], [5.712, 3.369, 7.905], [3.049, 6.17, 14.714], [4.292, 10.484, 23.315], [10.369, 1.566, 15.833], [5.764, 10.486, 21.93], [3.202, 10.358, 19.629], [2.999, 8.742, 23.687], [8.284, 6.984, 21.735], [7.563, 0.058, 18.158], [7.273, 8.675, 20.028], [0.827, 1.796, 17.396], [8.287, 3.485, 21.736], [9.724, 8.384, 19.108], [4.292, 3.485, 23.317], [6.876, 5.238, 22.221], [4.867, 7.077, 18.166], [0.704, 5.138, 18.21], [5.759, 6.986, 21.927], [0.193, 1.735, 23.738], [0.192, 8.736, 23.74], [6.333, 1.74, 18.189], [9.688, 5.333, 19.583], [8.664, 3.398, 19.652], [7.012, 1.999, 20.084], [4.389, 5.278, 19.854], [3.038, 10.486, 21.729], [5.44, 8.734, 23.743], [1.894, 8.761, 20.063], [9.544, 3.485, 23.318], [2.293, 3.807, 17.715], [1.625, 5.24, 22.216], [2.316, 1.731, 19.897], [5.158, 4.832, 16.495], [1.875, 5.163, 20.07], [1.629, 1.737, 22.214], [0.508, 6.988, 21.925], [7.395, 6.534, 17.884], [6.879, 1.735, 22.223], [4.445, 8.706, 20.008], [4.788, 3.164, 18.516], [5.844, 8.96, 18.538], [8.41, 6.893, 19.58], [5.764, 3.486, 21.93], [7.133, 5.19, 20.113], [1.628, 8.738, 22.213], [0.513, 10.487, 21.924], [0.19, 5.237, 23.74], [5.437, 5.236, 23.743], [9.254, 8.075, 14.563], [3.177, 3.598, 19.655], [9.542, 6.986, 23.317], [8.29, 10.479, 21.737], [0.184, 0.126, 18.343], [2.768, 1.498, 16.63], [1.922, 6.879, 18.111], [8.948, 10.366, 19.582], [3.036, 3.488, 21.733], [9.547, 10.483, 23.316], [8.25, 5.238, 23.691], [8.253, 1.738, 23.692], [0.996, 8.748, 17.955], [2.996, 5.241, 23.686], [5.348, 1.696, 16.341], [10.278, 5.748, 16.636], [6.877, 8.736, 22.22], [3.032, 6.995, 21.731], [0.511, 3.488, 21.925], [3.0, 1.738, 23.686], [4.289, 6.987, 23.315], [5.44, 1.735, 23.743], [3.316, 7.022, 19.614], [7.412, 3.551, 17.949], [8.25, 8.735, 23.693], [5.856, 5.181, 18.423], [5.444, 9.255, 16.6], [6.156, 4.413, 11.448], [0.828, 8.82, 16.077], [0.733, 6.858, 14.98], [3.926, 3.23, 16.347], [8.336, 4.877, 16.15], [10.215, 3.326, 18.141], [8.272, 4.763, 11.572], [4.055, 0.01, 15.897], [3.965, 0.803, 14.057], [1.114, 3.967, 11.672], [5.016, 0.345, 18.895], [10.09, 10.127, 14.808], [3.91, 8.896, 14.497], [9.565, 1.683, 20.033], [2.851, 9.659, 17.754], [4.39, 2.569, 12.173], [4.713, 7.106, 15.745]]}, "structure_after_r2SCAN": {"cell_angstrom": [10.5, 10.5, 29.0], "elements": "O Si Si Si O O O Si O O O Si Si O Si O Si Si Si O Si O O Si O O O Si Si O O O O O Si O O Si O O Si O O O O Si O O Si O O O O Si O Si O O O Si Si O O Si O O O O O O O O Hf O O Hf O O O O Hf O O Hf Hf O Hf O O O Hf O Hf O O O O O Hf O Hf O O O Hf O O Hf O O Hf Hf O O Hf O O O O Hf Hf O O O O Hf O Hf O O Hf O O O Hf O O O Hf O Hf O O Hf O O O Ca Sn Ca O Ca Sn O Ca O Ca O O O O Ca", "tags": "111000111110010001101110010110011100010110000011001010110000011100100001212122111212211222111112212121112212111121222211221111222212112222221121111111111111111111", "positions_angstrom": [[3.919, 9.704, 11.577], [4.803, 3.865, 11.384], [6.361, 7.392, 9.21], [1.159, 3.825, 6.045], [6.919, 7.622, 6.061], [6.469, 1.469, 6.282], [10.236, 4.289, 10.015], [9.401, 1.487, 11.57], [10.23, 0.358, 12.533], [7.805, 9.38, 10.742], [5.248, 8.264, 9.953], [8.874, 3.632, 6.371], [10.361, 4.846, 8.546], [1.324, 5.539, 12.756], [3.841, 4.795, 5.849], [1.033, 4.197, 7.632], [7.846, 0.888, 6.96], [7.294, 0.316, 10.08], [4.546, 9.706, 10.077], [4.77, 3.497, 5.45], [7.773, 7.93, 11.435], [9.98, 1.078, 10.088], [3.53, 3.033, 14.399], [8.081, 8.376, 6.945], [1.217, 0.791, 8.282], [9.735, 2.891, 12.197], [1.856, 8.238, 7.463], [2.878, 5.911, 12.996], [0.492, -0.007, 9.446], [8.982, 2.022, 6.664], [10.392, 9.069, 8.915], [8.305, 5.52, 13.844], [9.163, 7.25, 11.988], [7.067, 7.849, 12.93], [2.26, 1.358, 7.179], [3.602, 4.779, 7.448], [3.718, 9.927, 8.673], [8.446, 7.088, 13.536], [2.317, 4.683, 5.257], [7.813, 1.325, 11.258], [3.639, 1.89, 13.259], [7.567, 8.204, 8.504], [1.594, 2.268, 6.031], [10.159, 4.002, 5.419], [4.715, 6.122, 5.527], [6.066, 3.047, 6.333], [3.772, 4.818, 12.214], [5.689, 0.346, 10.046], [0.318, 7.854, 7.938], [0.245, 6.421, 8.712], [1.511, 10.218, 10.679], [8.157, 9.908, 6.404], [1.876, 9.516, 13.187], [4.162, 3.597, 8.391], [2.118, 1.603, 12.548], [3.4, 8.854, 12.901], [7.372, 3.883, 5.809], [3.384, 2.216, 7.992], [7.768, 0.681, 8.545], [3.17, 9.232, 7.296], [5.41, 7.195, 6.537], [3.977, 3.877, 9.94], [7.187, 6.743, 10.448], [1.35, 0.192, 12.213], [5.585, 6.609, 8.052], [2.811, 0.039, 6.403], [3.213, 7.366, 12.307], [9.612, 7.793, 6.818], [8.996, 4.578, 7.693], [4.389, 8.449, 6.605], [5.712, 3.369, 7.905], [3.096, 6.018, 14.581], [4.894, 10.09, 23.019], [10.884, 1.241, 15.704], [6.367, 10.091, 21.634], [3.761, 9.974, 19.318], [3.602, 8.348, 23.392], [8.887, 6.589, 21.44], [8.133, -0.331, 17.823], [7.83, 8.3, 19.732], [1.373, 1.432, 17.248], [8.89, 3.09, 21.441], [10.278, 7.989, 18.838], [4.894, 3.091, 23.022], [7.478, 4.843, 21.926], [5.392, 6.694, 17.882], [1.229, 4.8, 17.922], [6.362, 6.592, 21.632], [0.795, 1.34, 23.442], [0.795, 8.342, 23.445], [6.9, 1.349, 17.883], [10.248, 4.98, 19.329], [9.221, 3.038, 19.35], [7.569, 1.592, 19.775], [4.941, 4.901, 19.576], [3.641, 10.092, 21.434], [6.042, 8.339, 23.448], [2.475, 8.364, 19.776], [10.146, 3.09, 23.023], [2.84, 3.48, 17.467], [2.228, 4.845, 21.92], [2.867, 1.35, 19.62], [5.636, 4.488, 16.23], [2.433, 4.794, 19.788], [2.232, 1.342, 21.919], [1.11, 6.594, 21.63], [7.902, 6.187, 17.62], [7.482, 1.341, 21.928], [5.013, 8.337, 19.689], [5.345, 2.778, 18.247], [6.403, 8.558, 18.205], [8.963, 6.518, 19.295], [6.366, 3.092, 21.635], [7.693, 4.794, 19.817], [2.231, 8.343, 21.918], [1.115, 10.092, 21.629], [0.793, 4.842, 23.445], [6.04, 4.842, 23.448], [9.258, 7.881, 14.625], [3.724, 3.23, 19.375], [10.144, 6.591, 23.022], [8.892, 10.085, 21.442], [0.77, -0.277, 18.151], [3.307, 1.146, 16.527], [2.477, 6.506, 17.811], [9.489, 9.984, 19.292], [3.639, 3.093, 21.438], [10.149, 10.088, 23.021], [8.853, 4.843, 23.396], [8.855, 1.343, 23.397], [1.513, 8.351, 17.674], [3.599, 4.847, 23.391], [5.863, 1.327, 16.045], [10.664, 5.405, 16.433], [7.48, 8.341, 21.925], [3.635, 6.6, 21.436], [1.114, 3.093, 21.63], [3.603, 1.344, 23.391], [4.891, 6.593, 23.02], [6.043, 1.341, 23.448], [3.861, 6.654, 19.326], [7.955, 3.181, 17.645], [8.853, 8.34, 23.398], [6.384, 4.813, 18.154], [5.928, 8.883, 16.29], [6.308, 4.238, 11.316], [1.112, 8.489, 15.846], [0.79, 6.618, 14.718], [4.442, 2.858, 16.15], [8.685, 4.621, 15.87], [10.795, 2.985, 17.938], [8.412, 4.674, 11.514], [4.508, -0.324, 15.69], [4.198, 0.54, 13.884], [1.272, 3.757, 11.516], [5.565, -0.039, 18.562], [10.25, 9.867, 14.792], [4.106, 8.644, 14.354], [10.102, 1.302, 19.717], [3.381, 9.244, 17.437], [4.516, 2.382, 12.007], [4.886, 6.774, 15.552]]}, "run_times": ["melt and quench of 2 cells with the learned potential PET-MAD, 64 runs (162 atoms): 1,901 to 6,134 s each on 4 vCPUs (AMD EPYC, Intel Xeon).", "r²SCAN relaxation, 128 runs (162 atoms): 123 to 1,045 s each on 16 vCPUs (AMD EPYC, Intel Xeon).", "HSE06 single point, 4 runs (162 atoms): 644 to 1,051 s each on 16 vCPUs (Intel Xeon)."]}